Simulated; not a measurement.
{"formula": "PtGeS4", "space_group": "P2/m", "property": "effective masses", "method": {"name": "r²SCAN+rVV10 without spin–orbit coupling or phonons, as the bare bands' conductivity masses, averaged over each edge's carriers at 300 K", "program": "The DFT code and BoltzTraP2 26.3.1", "known_error": "In our tests against HSE06 with spin–orbit coupling, r²SCAN's mean masses were 8% off for the electrons of 12 semiconductors and 13% off for the holes of nine, which were mostly too light."}, "notes": ["The layers lie in the ab plane.", "A carrier's mass is the harmonic mean over directions.", "The distance to the next band is the least at one k-point, among the states within 0.1 eV of the edge.", "Spin–orbit coupling on its heavy atoms can change the masses markedly.", "Coordinates of k are in the reciprocal axes of the conventional cell.", "The remaining notes are on the crystal's structure and ground state.", "The gap in r²SCAN+rVV10 is typically 20 to 30% too narrow, by our tests."], "caution": "The crystal's structure or ground state is in some doubt; see the notes after the results.", "values": {"electron_mass_mₑ": 0.64, "electron_masses_by_direction_mₑ": {"at 2° from the normal to the bc plane": 0.48, "along b": 0.71, "at 2° from c": 0.86}, "electron_mass_within_layers_mₑ": 0.57, "electron_density_of_states_mass_mₑ": 1.6, "effective_density_of_conduction_states_at_300_K_per_cm3": 5.2e+19, "conduction_bottom_at": "near k = (0.24, 0.26, −0.19)", "distance_to_the_next_conduction_band_eV": 0.85, "hole_mass_mₑ": 0.96, "hole_masses_by_direction_mₑ": {"normal to the ab plane": 0.45, "along b": 2.1, "along a": 2.4}, "hole_mass_within_layers_mₑ": 2.2, "hole_density_of_states_mass_mₑ": 2.4, "effective_density_of_valence_states_at_300_K_per_cm3": 9.2e+19, "valence_top_at": "near k = (0, 0.11, 0)", "distance_to_the_next_valence_band_eV": 0.03}, "structure": {"cell": {"a": 5.992, "b": 3.482, "c": 5.601, "beta": 91.1}, "sites": [["Pt", "1a", 0, 0, 0], ["Ge", "1e", 0.5, 0.5, 0], ["S", "2m", 0.3325, 0, 0.2396], ["S", "2n", 0.1613, 0.5, 0.7718]], "relaxed_in": "r²SCAN+rVV10", "starting_structure": "a calculated one from the Open Quantum Materials Database"}, "ground_state": {"method": "r²SCAN+rVV10", "program": "dft", "energy_above_hull_meV_per_atom": 13, "magnetic_order": "none"}, "notes_on_the_results": {"notes": ["The remaining notes are on the crystal's structure and ground state.", "The crystal's relaxation moved far from the starting structure."]}, "run_times": {"this_property": ["r²SCAN+rVV10 single point with band energies, 2 runs (6 atoms, 80 k-points): 4 s (bands at 2 k-points) and 10 s (bands at 130 k-points) on 4 vCPUs (AMD EPYC).", "r²SCAN+rVV10 single point with band energies, 4 runs (6 atoms, 80 k-points): from 5 s (bands at 255 k-points) to 8 s (bands at 320 k-points) on 16 vCPUs (AMD EPYC), summing to 26 s.", "BoltzTraP2, band interpolation and Boltzmann transport (6 atoms, 4 bands, 641 irreducible k-points): 9 s on 4 vCPUs (Intel Xeon).", "Together these used 8.5 vCPU-minutes."]}}